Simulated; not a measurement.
{"formula": "Cu2GaBSe4", "space_group": "I-4", "property": "orbital make-up of the electronic states", "method": {"name": "r²SCAN, with Löwdin's projections of the states", "program": "our DFT code", "known_error": "In our tests on 61 crystals, our DFT code and VASP agreed within 0.05 eV on a centre and 1 point on a share nine times in ten, but another choice of orbitals often changes a share by 10 to 60% of itself, and typically moves a centre by 0.1 eV, or by 0.3 for an early metal's d and 0.7 for a metal's p."}, "notes": ["Our DFT code projects the states on free atoms' orbitals, made orthogonal by Löwdin's method, and our own script averages over energy, so counts and shares are approximate.", "A shell's centre is the mean energy of the middle 80% of its filled states, over all its element's atoms, and its marks are the means around their 10% and 90% points. Its count includes its share of the bonds, so a formally empty shell has one too.", "The shares of the highest filled and the lowest empty state are means over any states that are degenerate with them. Those within 0.3 eV can differ, since a flatter band nearby can outweigh that state.", "These states are calculated without spin–orbit coupling, which would split Se 4p.", "The remaining notes are on the crystal's structure and ground state.", "r²SCAN puts Cu's and Ag's filled d levels too high, so such a compound's gap is typically 0.6 to 1.1 eV too narrow, and can close."], "caution": "Some of these results are doubtful; see the notes after them.", "structure": {"cell": {"a": 5.434, "c": 10.452}, "sites": [["Cu", "2a", 0, 0, 0], ["Cu", "2c", 0, 0.5, 0.25], ["Ga", "2b", 0, 0, 0.5], ["B", "2d", 0, 0.5, 0.75], ["Se", "8g", 0.2204, 0.2727, 0.8635]], "relaxed_in": "r²SCAN", "starting_structure": "a calculated one, made by putting other elements into a structure from the Materials Project or the Crystallography Open Database and relaxing it with the learned potential PET-OMat"}, "values": {"filled_shells": {"Cu 3d": {"electrons_per_atom": 9.8, "centre_eV": -1.95, "lower_mark_eV": -3.6, "upper_mark_eV": -0.9}, "Ga 4s": {"electrons_per_atom": 1.1, "centre_eV": -7.98, "lower_mark_eV": -14.6, "upper_mark_eV": -3.6}, "Ga 4p": {"electrons_per_atom": 1.8, "centre_eV": null, "lower_mark_eV": null, "upper_mark_eV": -1.9}, "B 2p": {"electrons_per_atom": 2.3, "centre_eV": null, "lower_mark_eV": null, "upper_mark_eV": -2.7}, "Se 4p": {"electrons_per_atom": 4.5, "centre_eV": -4.12, "lower_mark_eV": -7.1, "upper_mark_eV": -1.0}}, "shares_within_0.3_eV_of_the_valence_band_top_percent": {"Se 4p": 49, "Cu 3d": 45, "Ga 4p": 1, "B 2p": 1, "the rest": 4}, "shares_within_0.3_eV_of_the_conduction_band_bottom_percent": {"Ga 4s": 24, "Se 4p": 21, "B 2p": 2, "Cu 3d": 2, "Ga 4p": 1, "the rest": 50}, "shares_of_the_highest_filled_state_percent": {"Se 4p": 55, "Cu 3d": 42, "Ga 4p": 1, "the rest": 3}, "shares_of_the_lowest_empty_state_percent": {"Ga 4s": 22, "Se 4p": 12, "Cu 3d": 1, "the rest": 65}}, "ground_state": {"method": "r²SCAN", "program": "our DFT code", "energy_above_hull_meV_per_atom": 36, "magnetic_order": "none"}, "notes_on_the_results": {"notes": ["Part of Ga 4p lies far down, among the s bands, which pull its lower mark down to −14.5 eV, and can pull its centre too, which comes out at −6.42 eV, so neither is given as a value.", "Part of B 2p lies far down, among the s bands, which pull its lower mark down to −14.1 eV, and can pull its centre too, which comes out at −6.84 eV, so neither is given as a value.", "Energies are from the valence-band top, and states are counted down to −12 eV, or −17 for Ga 4s, Ga 4p, B 2p and Se 4p. A shell may have gaps between its marks, so its centre is a mean and needn't be a level. Weight in a distant band can pull a mark far out, and the centre too.", "The rest of the states lies in shells that aren't named, such as most elements' outer s, or in no orbital, as between the atoms. At the conduction-band bottom it is so large that the named shells are a poor description. Most metals' empty p shells aren't projected on, so their neighbours' counts and shares take in part of that weight."]}, "run_times": {"this_property": ["Our DFT code, r²SCAN single point with density of states (8 atoms, 5×5×5 k-mesh, 12×12×12 k-mesh for the density of states): 33 s on 16 vCPUs (Intel Xeon)."]}}